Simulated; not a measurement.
{"material": "Pb(111) on CaF₂(111) (fluorite structure)", "family": "metal films on oxides and halides", "design": {"metal": "Pb(111)", "substrate": "CaF2(111)"}, "interface": "Pb(111) on CaF₂(111) (fluorite structure)", "metal_structure": "fcc", "model": "A clean film on a clean face, at 0 K. It is strained to a common cell with at least six of its atoms to a layer, and never to a smaller one or a multiple of that, even where the two lattices match, so it usually meets the face at many different sites. The work of adhesion is the work to part them, or twice the metal's surface energy if that is less. The contact angle follows from it by the Young–Dupré equation.", "method": "r²SCAN+rVV10 with PAW, in the DFT code. The learned potential PET-MAD searched for the face's reconstruction and the film's placing, and DFT relaxed the lowest that it found, with the ceramic's lower half held and the film's outer layers rigid. There is no dipole correction. The metal's surface energy is for the film's own strain, by r²SCAN+rVV10, with its own PAW datasets and a smooth cutoff centred on 330 eV. The crystal was strained in the plane as the film is, and its planes' spacing was relaxed. A slab of eight such planes, with one cell in the plane and so no room to reconstruct, was relaxed, and counted from that crystal. With no strain that method gives 0.45 J/m², against 0.47 at 450 eV in the DFT code. Each material's crystal and the ceramic's surface energy were calculated once beforehand, and aren't among this design's timed runs. The crystals are from the DFT code, and a surface energy whose method isn't given above is from the DFT code.", "check_against_measurements": {"summary": "The work of adhesion was compared with published wetting, mostly read at second hand (Harding 1970, Ogino 1973, Li 1992, Gladkikh 2015, and others). Nearly all is of liquid drops, whose works were divided by 0.78, the median ratio of the liquids' measured tensions to the calculated surface energies. On 46 pairs, changes were 0.73 J/m² off, against 0.84 for predicting none, but changes of substrate alone were no better than predicting none, and Fe, Co and Ni on silica came out about 1 J/m² too low. So the least change is supported only for a change of metal. A single contact angle, fitted to all pairs, does better, at 0.60. Pairs that reacted in the laboratory were left out, though some are allowed here, such as Ti on MgO. The angle was not scored, and the height and the barrier are unchecked. Three pairs that were found later, on Y₂O₃ and BaTiO₃, were missed by 0.4 to 0.6 J/m², and leave those figures nearly as they are. Only 16 of the listed crystals were compared, so the rest are unchecked, as are films of Sb, Bi and compounds.", "properties": {"work of adhesion": {"bar": "missed, with an error in a change of 0.73 J/m² where at most 0.45 was allowed, and 73% of signs right where 80% were needed", "least_change_taken_as_resolved": "0.8 J/m²"}}, "failed": {"a work of adhesion's change between two substrates": "an error in a change of 0.68 J/m², against a bar of 0.45 and 0.60 for predicting no change"}}, "caution": "Some of these results are doubtful; see the notes after them.", "work_of_adhesion_J_per_m2": 0.29, "work_to_part_J_per_m2": 0.29, "work_to_part_before_sides_relax_J_per_m2": 0.29, "work_to_part_by_PET_MAD_J_per_m2": 0.22, "given_back_as_sides_relax_J_per_m2": {"film": 0.0, "ceramic": 0.0}, "contact_angle_degrees": 110, "metal_surface_energy_J_per_m2": 0.44, "ceramic_surface_energy_mean_of_both_faces_J_per_m2": 0.6, "first_layer_above_highest_ceramic_atom_angstrom": 3.03, "first_layer_to_nearest_ceramic_atom": {"Pb–F": {"least_angstrom": 3.02, "mean_angstrom": 3.35, "film_atoms": 9, "film_atoms_near_the_least": 4, "near_means_within_angstrom": 0.35}, "Pb–Ca": {"least_angstrom": 3.89, "mean_angstrom": 4.09, "film_atoms": 9, "film_atoms_near_the_least": 8, "near_means_within_angstrom": 0.35}}, "in_the_top_angstrom_of_a_cell_of_the_bare_face": "1 F and 1 Ca", "area_angstrom2": 88.9, "film_principal_strains": [-0.0358, -0.0358], "angle_as_laid_between_film_shortest_in_plane_bond_and_face_shortest_repeat_degrees": 19.1, "k_mesh": [3, 3, 1], "electron_barrier_with_HSE06_edges_eV": 3.54, "ceramic_HSE06_gap_on_its_mesh_eV": 9.52, "barrier_range_over_the_middle_atoms_eV": 0.05, "barrier_definition": "The bulk's HSE06 conduction edge, lined up on the electrostatic potential at the slab's middle atoms, less the slab's r²SCAN+rVV10 Fermi level. The range is the span of those atoms' line-ups. That span is between single sites of a thin, relaxed slab, and isn't the mean's error. In 173 test designs the innermost atoms alone moved the mean by at most about 0.25 eV.", "structure_relaxed_by_PET_MAD": {"cell_angstrom": [[-9.574, 3.317, 0.0], [-7.66, -6.633, 0.0], [0.0, 0.0, 30.993]], "elements": ["F", "F", "F", "F", "F", "F", "F", "Ca", "Ca", "Ca", "Ca", "Ca", "Ca", "Ca", "F", "F", "F", "F", "F", "F", "F", "F", "F", "F", "F", "F", "F", "F", "Ca", "Ca", "Ca", "Ca", "Ca", "Ca", "Ca", "F", "F", "F", "F", "F", "F", "F", "F", "F", "F", "F", "F", "F", "F", "Ca", "Ca", "Ca", "Ca", "Ca", "Ca", "Ca", "F", "F", "F", "F", "F", "F", "F", "Pb", "Pb", "Pb", "Pb", "Pb", "Pb", "Pb", "Pb", "Pb", "Pb", "Pb", "Pb", "Pb", "Pb", "Pb", "Pb", "Pb", "Pb", "Pb", "Pb", "Pb", "Pb", "Pb", "Pb", "Pb", "Pb", "Pb", "Pb", "Pb", "Pb", "Pb", "Pb", "Pb", "Pb", "Pb", "Pb"], "positions_angstrom": [[-9.57, -1.105, 5.5], [-7.655, 2.212, 5.5], [-5.74, -1.105, 5.5], [-11.485, -4.422, 5.5], [-1.91, -1.105, 5.5], [-7.655, -4.422, 5.5], [-13.4, -1.105, 5.5], [-11.488, -2.213, 6.313], [-9.573, 1.104, 6.313], [-7.658, -2.213, 6.313], [-5.743, 1.104, 6.313], [-3.828, -2.213, 6.313], [-9.573, -5.53, 6.313], [-15.318, -2.213, 6.313], [-13.402, -3.317, 7.116], [-11.487, -0.0, 7.116], [-9.572, -3.317, 7.116], [-7.657, -0.0, 7.116], [-5.742, -3.317, 7.116], [-3.827, -0.0, 7.116], [-17.232, -3.317, 7.116], [-11.489, -2.211, 8.659], [-9.574, 1.105, 8.659], [-7.659, -2.211, 8.659], [-5.744, 1.105, 8.659], [-3.829, -2.211, 8.659], [-9.574, -5.528, 8.659], [-15.319, -2.211, 8.659], [-13.404, -3.317, 9.454], [-11.489, 0.0, 9.454], [-9.574, -3.317, 9.454], [-7.66, 0.0, 9.454], [-5.745, -3.317, 9.454], [-3.83, 0.0, 9.454], [0.0, 0.0, 9.454], [-9.57, -1.103, 10.304], [-7.659, 2.213, 10.302], [-5.746, -1.111, 10.306], [-11.493, -4.421, 10.304], [-1.915, -1.102, 10.309], [-7.664, -4.419, 10.303], [-13.4, -1.106, 10.304], [-13.412, -3.317, 11.871], [-11.48, -0.003, 11.864], [-9.586, -3.312, 11.861], [-7.658, 0.007, 11.862], [-5.743, -3.334, 11.863], [-3.844, 0.003, 11.864], [-9.565, 3.327, 11.864], [-9.57, -1.103, 12.612], [-7.67, 2.208, 12.598], [-5.747, -1.12, 12.608], [-11.492, -4.428, 12.604], [-1.919, -1.1, 12.608], [-7.676, -4.412, 12.607], [-13.392, -1.098, 12.6], [-11.492, -2.224, 13.531], [-9.576, 1.123, 13.52], [-7.661, -2.211, 13.485], [-5.766, 1.104, 13.546], [-3.825, -2.217, 13.495], [-9.58, -5.525, 13.495], [-15.311, -2.204, 13.561], [-15.486, 1.195, 16.637], [-12.917, 3.439, 16.667], [-18.051, -1.02, 16.629], [-12.321, 0.126, 16.617], [-9.711, 2.278, 16.546], [-14.889, -2.128, 16.327], [-18.65, 2.326, 16.634], [-16.046, 4.532, 16.396], [-21.23, 0.18, 16.449], [-17.396, 0.817, 19.447], [-14.849, 3.035, 19.483], [-19.97, -1.386, 19.464], [-14.203, -0.306, 19.443], [-11.651, 1.928, 19.526], [-16.754, -2.504, 19.414], [-20.598, 1.925, 19.43], [-18.026, 4.156, 19.403], [-23.147, -0.287, 19.289], [-19.313, 0.497, 22.632], [-16.76, 2.708, 22.632], [-14.206, 4.92, 22.632], [-16.121, -0.608, 22.632], [-13.568, 1.603, 22.632], [-11.015, 3.814, 22.632], [-12.93, -1.714, 22.632], [-10.377, 0.497, 22.632], [-7.823, 2.708, 22.632], [-15.483, 1.234, 25.492], [-12.93, 3.445, 25.492], [-18.036, -0.977, 25.492], [-12.291, 0.129, 25.492], [-9.738, 2.34, 25.492], [-14.845, -2.082, 25.492], [-18.674, 2.34, 25.492], [-16.121, 4.551, 25.492], [-21.228, 0.129, 25.492]]}, "structure_relaxed_by_DFT": {"cell_angstrom": [[-9.574, 3.317, 0.0], [-7.66, -6.633, 0.0], [0.0, 0.0, 30.993]], "elements": ["F", "F", "F", "F", "F", "F", "F", "Ca", "Ca", "Ca", "Ca", "Ca", "Ca", "Ca", "F", "F", "F", "F", "F", "F", "F", "F", "F", "F", "F", "F", "F", "F", "Ca", "Ca", "Ca", "Ca", "Ca", "Ca", "Ca", "F", "F", "F", "F", "F", "F", "F", "F", "F", "F", "F", "F", "F", "F", "Ca", "Ca", "Ca", "Ca", "Ca", "Ca", "Ca", "F", "F", "F", "F", "F", "F", "F", "Pb", "Pb", "Pb", "Pb", "Pb", "Pb", "Pb", "Pb", "Pb", "Pb", "Pb", "Pb", "Pb", "Pb", "Pb", "Pb", "Pb", "Pb", "Pb", "Pb", "Pb", "Pb", "Pb", "Pb", "Pb", "Pb", "Pb", "Pb", "Pb", "Pb", "Pb", "Pb", "Pb", "Pb", "Pb", "Pb"], "positions_angstrom": [[-9.57, -1.105, 5.5], [-7.655, 2.212, 5.5], [-5.74, -1.105, 5.5], [-11.485, -4.422, 5.5], [-1.91, -1.105, 5.5], [-7.655, -4.422, 5.5], [-13.4, -1.105, 5.5], [-11.488, -2.213, 6.313], [-9.573, 1.104, 6.313], [-7.658, -2.213, 6.313], [-5.743, 1.104, 6.313], [-3.828, -2.213, 6.313], [-9.573, -5.53, 6.313], [-15.318, -2.213, 6.313], [-13.402, -3.317, 7.116], [-11.487, -0.0, 7.116], [-9.572, -3.317, 7.116], [-7.657, -0.0, 7.116], [-5.742, -3.317, 7.116], [-3.827, -0.0, 7.116], [-17.232, -3.317, 7.116], [-11.489, -2.211, 8.659], [-9.574, 1.105, 8.659], [-7.659, -2.211, 8.659], [-5.744, 1.105, 8.659], [-3.829, -2.211, 8.659], [-9.574, -5.528, 8.659], [-15.319, -2.211, 8.659], [-13.404, -3.317, 9.454], [-11.489, 0.0, 9.454], [-9.574, -3.317, 9.454], [-7.66, 0.0, 9.454], [-5.745, -3.317, 9.454], [-3.83, 0.0, 9.454], [0.0, 0.0, 9.454], [-9.574, -1.106, 10.242], [-7.66, 2.211, 10.241], [-5.745, -1.107, 10.244], [-11.49, -4.423, 10.243], [-1.914, -1.105, 10.245], [-7.66, -4.421, 10.243], [-13.402, -1.106, 10.242], [-13.407, -3.317, 11.789], [-11.486, -0.001, 11.787], [-9.577, -3.316, 11.785], [-7.659, 0.002, 11.786], [-5.742, -3.322, 11.788], [-3.834, 0.0, 11.788], [-9.57, 3.321, 11.788], [-9.572, -1.106, 12.576], [-7.663, 2.21, 12.572], [-5.745, -1.109, 12.577], [-11.488, -4.425, 12.574], [-1.915, -1.104, 12.577], [-7.662, -4.418, 12.576], [-13.398, -1.103, 12.573], [-11.489, -2.215, 13.361], [-9.574, 1.111, 13.36], [-7.658, -2.211, 13.352], [-5.75, 1.105, 13.365], [-3.826, -2.214, 13.356], [-9.577, -5.527, 13.354], [-15.315, -2.21, 13.374], [-15.48, 1.202, 16.427], [-12.932, 3.429, 16.423], [-18.048, -0.995, 16.432], [-12.291, 0.12, 16.415], [-9.736, 2.324, 16.398], [-14.851, -2.105, 16.355], [-18.666, 2.33, 16.438], [-16.109, 4.531, 16.377], [-21.231, 0.128, 16.396], [-17.393, 0.845, 19.169], [-14.844, 3.055, 19.182], [-19.959, -1.362, 19.181], [-14.197, -0.268, 19.182], [-11.647, 1.957, 19.193], [-16.754, -2.468, 19.174], [-20.586, 1.956, 19.172], [-18.029, 4.175, 19.171], [-23.143, -0.259, 19.168], [-19.314, 0.48, 22.241], [-16.76, 2.691, 22.241], [-14.207, 4.902, 22.241], [-16.122, -0.626, 22.241], [-13.569, 1.585, 22.241], [-11.016, 3.796, 22.241], [-12.93, -1.732, 22.241], [-10.377, 0.48, 22.241], [-7.824, 2.691, 22.241], [-15.484, 1.217, 25.101], [-12.93, 3.428, 25.101], [-18.037, -0.994, 25.101], [-12.292, 0.111, 25.101], [-9.739, 2.322, 25.101], [-14.845, -2.1, 25.101], [-18.675, 2.322, 25.101], [-16.122, 4.533, 25.101], [-21.228, 0.111, 25.101]]}, "notes_on_the_results": {"warnings": ["To fit the cell, the film's area is reduced by over 5%. The metal's surface energy is that strained film's. The comparison with measurements used unstrained ones, so it doesn't test this one.", "The work to part, the contact angle and any cap on the work of adhesion are the strained film's too. A thick film or a drop would shed the strain, and its values would need a less strained cell."]}, "run_times": ["search of a film's placings with PET-MAD (99 atoms): 45 s on 16 vCPUs (AMD EPYC).", "r²SCAN+rVV10 relaxation of a slab, 5 runs (36 to 99 atoms): 58 to 827 s each on 16 vCPUs (AMD EPYC, Intel Xeon).", "r²SCAN+rVV10 relaxation of a joined cell (99 atoms): 303 s on 16 vCPUs (AMD EPYC).", "r²SCAN+rVV10 relaxation of a bare slab, 2 runs (63 atoms): 59 to 138 s each on 16 vCPUs (Intel Xeon).", "r²SCAN+rVV10 relaxation of a bare film in the DFT code, 2 runs (36 atoms): 174 to 182 s each on 16 vCPUs (Intel Xeon).", "r²SCAN+rVV10 single point of a crystal (3 atoms): 4 s on 16 vCPUs (Intel Xeon).", "HSE06 single point of a crystal (3 atoms): 6 s on 16 vCPUs (AMD EPYC).", "r²SCAN+rVV10 single point of a joined cell (99 atoms): 63 s on 16 vCPUs (AMD EPYC).", "r²SCAN+rVV10 relaxation of a metal's crystal and slab, 2 runs (8 atoms): 36 to 43 s each on 16 vCPUs (Intel Xeon)."]}